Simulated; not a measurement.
{"formula": "Mo2CoPt8", "space_group": "C2/m", "property": "electric field gradients and quadrupole couplings", "method": {"name": "r²SCAN", "program": "dft", "known_error": "These runs use the DFT code's usual PAW data, as the ground state did."}, "notes": ["The gradients are for atoms at rest. Vzz is the tensor's principal value of largest size. A coupling is the size of eQVzz/h, for the isotope's tabulated quadrupole moment Q (Stone, IAEA, INDC(NDS)-0833, 2021). A site's number counts its element's sites in the structure's order.", "Spin–orbit coupling is left out, which can move the gradients at and beside Pt. In our tests it moved some heavy elements' by next to nothing, and Bi's in Bi₂Se₃ by over half.", "The gradients are those of the magnetic state, whose order, uneven filling of the orbitals or slight distortion can give a site a gradient or an asymmetry that the structure's symmetry forbids. Where it makes a site's atoms differ, the largest is given. An NQR line leaves out the hyperfine field of that order, which would split it.", "The remaining notes are on the crystal's structure and ground state.", "r²SCAN puts the magnetic metals Cr, Fe and Co too low in energy beside many of their compounds, so one that has been made can seem unstable, most of all where that element is among its competing phases.", "r²SCAN can give a metal moments that are too large, or that the real one lacks, and can choose the wrong order."], "caution": "Some of these results are doubtful; see the notes after them.", "values": {"sites": {"Mo": {"Vzz_1e21_V_per_m2": 1.12, "asymmetry": 0.3, "isotope": "95Mo", "quadrupole_coupling_size_MHz": 0.598, "highest_NQR_line_MHz": 0.176}, "Co": {"Vzz_1e21_V_per_m2": 5.38, "asymmetry": 0.34, "isotope": "59Co", "quadrupole_coupling_size_MHz": 54.7, "highest_NQR_line_MHz": 11.6}, "Pt1": {"Vzz_1e21_V_per_m2": 4.07, "asymmetry": 0.29, "Vzz_axis": "at 78° to its shortest bond (to Pt)"}, "Pt2": {"Vzz_1e21_V_per_m2": 4.33, "asymmetry": 0.11, "Vzz_axis": "along its bonds to Mo and Pt"}, "Pt3": {"Vzz_1e21_V_per_m2": -7.28, "asymmetry": 0.76, "Vzz_axis": "at 46° to its shortest bond (to Pt)"}, "Pt4": {"Vzz_1e21_V_per_m2": 5.07, "asymmetry": 0.08, "Vzz_axis": "at 45° to its shortest bond (to Co)"}}}, "structure": {"cell": {"a": 14.173, "b": 3.87, "c": 6.216, "beta": 104.83}, "sites": [["Mo", "4i", 0.2719, 0, 0.3662], ["Co", "2a", 0, 0, 0], ["Pt", "4i", 0.0939, 0, 0.4537], ["Pt", "4i", 0.1818, 0, 0.9174], ["Pt", "4i", 0.3616, 0, 0.8089], ["Pt", "4i", 0.4519, 0, 0.2664]], "relaxed_in": "r²SCAN", "starting_structure": "a calculated one from the Alexandria database"}, "ground_state": {"method": "r²SCAN", "program": "dft", "energy_above_hull_meV_per_atom": 56, "magnetic_order": "ferromagnetic", "kind_of_order_is_decided_in_this_method": false}, "notes_on_the_results": {"notes": ["By Löwdin's projections in the DFT code, Pt2's d orbitals hold 8.92 electrons, and dxy + dx²−y² − (dxz + dyz)/2 − dz² is +0.03, with z along the axis of Vzz; Pt3's d orbitals hold 8.90 electrons, and dxy + dx²−y² − (dxz + dyz)/2 − dz² is −0.01, with z along the axis of Vzz; Pt4's d orbitals hold 8.99 electrons, and dxy + dx²−y² − (dxz + dyz)/2 − dz² is +0.03, with z along the axis of Vzz. These counts move charge from anions to cations, so they compare only between sites with like neighbours, and to about 0.03 electron. A positive imbalance makes Vzz more positive, but uneven p orbitals, which aren't counted, often outweigh it.", "The gradient at Pt1, Pt2, Pt3 and Pt4 is what is left of large parts that cancel.", "At Mo and Co, a coarser mesh of k-points may change the gradient by up to a quarter, or by 0.04 × 10²¹ V/m² where it is small.", "We haven't compared a gradient at Pt1, Pt2, Pt3 and Pt4 with measurement, so the known error doesn't cover it.", "The remaining notes are on the crystal's structure and ground state.", "The magnetic order is undecided, since the lowest states are too close to rank with confidence."]}, "run_times": {"this_property": ["r²SCAN single point with electric field gradients (11 atoms, 1,250 k-points, spin-polarised): 2.1 min on 16 vCPUs (Intel Xeon).", "r²SCAN single point with electric field gradients on a coarser k-mesh as a check (11 atoms, 600 k-points, spin-polarised): 1.7 min on 16 vCPUs (Intel Xeon).", "r²SCAN single point (11 atoms, 588 k-points, spin-polarised): 2.0 min on 16 vCPUs (Intel Xeon).", "Together these used 94 vCPU-minutes."]}}